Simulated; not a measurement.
{"formula": "PbCuNiF6", "space_group": "C2/c", "property": "relaxed structure and formation energy", "method": {"name": "r²SCAN+U (U = 3 eV on Cu and 2.4 eV on Ni)", "program": "dft", "known_error": "On oxides, oxysalts and halides of mono- and divalent Cu in our tests, each left out of the fit of its elements' energies, it missed measured formation enthalpies by 0.02 eV per atom on average. Its competing phases and elements may have used any of our builds. Put on one zero, their energies agreed within 0.13 meV per atom in nine of ten, but about one magnetic run in fifty ended in another state."}, "notes": ["A learned potential took the relaxation's first steps, and DFT finished it. No distortion of lower symmetry was looked for, except any that an order of spins or orbitals brings, so the crystal may be unstable against one.", "The values with spin–orbit coupling rest on a further run, with no atom moved and the spins started along c. All the others leave it out. In our tests on four compounds of Pb, formation energies lay 0.12 eV per atom below measured enthalpies on average without the coupling, and 0.03 below with it.", "The hull is built from a list of measured and predicted phases of these elements, in the same method. Most of those were relaxed by a learned potential and then loosely by DFT, which in a few left the potential's cell as it was.", "The energies of the metals with a U, and of O₂, F₂ and Cl₂, each have a shift that is fitted to measured formation enthalpies.", "In our tests on fluorides of Cr and Co, the method favoured the metal's higher valence by about 0.2 eV per metal atom, which bears on the energy above the hull.", "A label such as F1 counts that element's sites, in the structure's order.", "The formation energy is relative to fcc Pb, Cu's fitted energy, Ni's fitted energy and F₂'s fitted energy.", "Our list of phases has no other structure of this formula, so none was compared.", "Its gap is called direct or indirect in the zone of the magnetic cell, which is twice as large as the crystal's primitive cell and folds its bands.", "In our tests on five chlorides and bromides, the gap in r²SCAN with a U was up to 1.5 eV too narrow. We have tested no fluoride, whose gap may be several eV too narrow.", "r²SCAN+U can choose the wrong magnetic order, or give one to a crystal that really has none.", "Where Cu is beyond divalent, the gap and the moments can be false: r²SCAN with a U gave both to LaCuO₃, whose films are paramagnetic metals (Wang et al., arXiv:2504.07369, 2025).", "With a U, an order of the d orbitals can distort a crystal far more than it really does."], "caution": "Some of these results are doubtful; see the notes after them.", "values": {"formation_energy_eV_per_atom": -2.233, "energy_above_hull_meV_per_atom": 29, "band_gap_eV": 2.53, "gap_is_direct": true, "least_direct_gap_eV": 2.53, "density_g_per_cm3": 5.75, "volume_Å3_per_atom": 14.23, "magnetic_order": "antiferromagnetic", "kind_of_order_is_decided_in_this_method": true, "net_moment_μB_per_formula_unit": 0.0, "formation_energy_with_spin_orbit_eV_per_atom": -2.189, "band_gap_with_spin_orbit_eV": 2.51, "dimensions_of_bonding": 3, "is_polar": false, "nearest_neighbours_Å": {"Cu–F": 1.91, "Ni–F": 1.99, "Pb–F": 2.45}, "neighbours": {"Pb": "6 F (4 at 2.45 and 2 at 2.51 Å) [PbF₆ octahedron, angles 85 to 95°]", "Cu": "6 F (2 at 1.91, 2 at 2.07 and 2 at 2.10 Å) [CuF₆ octahedron, uneven bonds, angles 79 to 96°]", "Ni": "6 F (4 at 1.99 and 2 at 2.05 Å) [NiF₆ octahedron, angles 81 to 95°]", "F1": "1 Ni at 1.99 Å, 1 Cu at 2.10 Å (Ni–F–Cu 99°) and 1 Pb at 2.45 Å", "F2": "1 Ni at 1.99 Å, 1 Cu at 2.07 Å (Ni–F–Cu 96°) and 1 Pb at 2.45 Å", "F3": "1 Cu at 1.91 Å, 1 Ni at 2.05 Å (Cu–F–Ni 100°) and 1 Pb at 2.51 Å"}, "shortest_distances_of_other_pairs_Å": {"Cu–Ni": 3.03, "Pb–Ni": 3.99, "Pb–Cu": 3.99}, "lowest_mixture_of_other_formulas": [{"formula": "Pb2CuF6", "space_group": "P2_1/c", "share_of_atoms": 0.5, "formation_energy_eV_per_atom": -2.358, "structure_is_from": "our own calculations"}, {"formula": "NiF2", "space_group": "P4_2/mnm", "share_of_atoms": 0.333, "formation_energy_eV_per_atom": -2.309, "structure_is_from": "the Materials Project"}, {"formula": "CuF2", "space_group": "P2_1/c", "share_of_atoms": 0.167, "formation_energy_eV_per_atom": -1.878, "structure_is_from": "the Materials Project"}], "energy_above_that_mixture_meV_per_atom": 29}, "structure": {"cell": {"a": 5.211, "b": 9.317, "c": 10.554, "beta": 91.06}, "sites": [["Pb", "4a", 0, 0, 0], ["Cu", "4e", 0, 0.3331, 0.25], ["Ni", "4e", 0, 0.6666, 0.25], ["F", "8f", 0.1376, 0.4928, 0.6452], ["F", "8f", 0.1886, 0.1847, 0.1389], ["F", "8f", 0.1922, 0.1802, 0.6504]], "relaxed_in": "r²SCAN+U (U = 3 eV on Cu and 2.4 eV on Ni)", "before_relaxation": {"source": "a calculated one from the Alexandria database", "space_group": "P-31c", "cell": {"a": 5.368, "c": 10.549}, "sites": [["Pb", "2b", 0, 0, 0], ["Cu", "2c", "1/3", "2/3", 0.25], ["Ni", "2d", "2/3", "1/3", 0.25], ["F", "12i", 0.0029, 0.3672, 0.644]]}}, "notes_on_the_results": {"notes": ["The crystal's relaxation began in space group P-31c with 18 atoms in the primitive cell, and didn't keep that symmetry.", "Through its 6 F, Pb shares corners with 6 Cu and 6 Ni. Through its 6 F, Cu shares edges with 3 Ni, and corners with 6 Pb. Through its 6 F, Ni shares edges with 3 Cu, and corners with 6 Pb.", "Occupations of the d shells' natural orbitals, out of 1 for each spin, with U = 3 eV on Cu and 2.4 eV on Ni: Cu, majority 1.00 × 3, 0.99 × 2 and minority 1.00 × 3, 0.99, 0.19; Ni, majority 1.00 × 5 and minority 1.00 × 3, 0.11, 0.10.", "The electrons with a U may settle in several states, and this is the lowest that a search found in this cell. The orbitals with a U have less symmetry than the starting structure, and the atoms were free to follow."]}, "run_times": {"relaxation_and_ground_state": ["The learned potential PET-OMat, first guess at the structure, which DFT may not use (18 atoms): 6 s on 4 vCPUs (AMD EPYC).", "r²SCAN+U single point (18 atoms, 48 k-points, spin-polarised): 50 s on 4 vCPUs (Intel Xeon).", "r²SCAN+U search for the lowest filling of the orbitals, 3 runs (spin-polarised, light settings): from 57 s (36 atoms, 6 k-points) to 12 min (18 atoms, 12 k-points) on 4 vCPUs (Intel Xeon), summing to 20 min.", "r²SCAN+U single point, 20 runs: from 26 s (18 atoms, 40 k-points, light settings) to 99 s (18 atoms, 48 k-points, spin-polarised) on 4 vCPUs (Intel Xeon), summing to 19 min.", "r²SCAN+U single point, 17 runs (36 atoms, spin-polarised): from 14 s (25 k-points, light settings) to 76 s (72 k-points) on 16 vCPUs (Intel Xeon), summing to 7.7 min.", "r²SCAN+U relaxation, 5 runs (18 atoms, spin-polarised): from 19 s (48 k-points, 7 steps) to 87 s (144 k-points, 5 steps) on 16 vCPUs, summing to 3.5 min.", "r²SCAN+U single point with band energies, 4 runs (36 atoms, spin-polarised): from 41 s (72 k-points, bands at 20 k-points) to 1.8 min (72 k-points, bands at 59 k-points) on 16 vCPUs (Intel Xeon), summing to 4.2 min.", "r²SCAN+U+SOC single point with band energies (36 atoms, 16 k-points, bands at 14 k-points): 2.0 min on 16 vCPUs (Intel Xeon).", "Together these used 7.3 vCPU-hours."]}}